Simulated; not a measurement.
{"fragment": "TiF", "formula": "TiF", "face": "C54-TiSi₂(111)", "about": "Part of a network of reactions for the thermal atomic layer deposition of TiSi2 on itself. The slab was cut from the crystal at rev-vdW-DF2's lattice (a = 4.805, b = 8.267, c = 8.541 Å), and is 6.9 Å thick, with its lowest 42% of atoms held and Si outermost. In rev-vdW-DF2 it had the lowest surface energy of 26 endings of 9 low-index faces that aren't polar, each in its smallest cell, at chemical potentials midway between those of the film's equilibria with its two neighbouring solids. In rev-vdW-DF2's tests of this slab with Cl, CO and an adatom, a finer k-mesh than the energies' moved an energy of adsorption by up to 0.01 eV (1.1%), a wider cell (where the site was the same) by 0.006 eV (0.5%), and more held layers by 0.04 eV (3.5%), where the percentages are of those energies' mean size. The film is taken to be this form of the crystal, though it may grow in another, or be amorphous.", "method": "Plane-wave PAW DFT. rev-vdW-DF2 made the structures and vibrations, from starts that learned potentials proposed, and r²SCAN+rVV10, optB88-vdW and RPBE are single points on those structures. optB88-vdW is close kin to rev-vdW-DF2, so their agreement shows little, and RPBE has no dispersion, so it binds large fragments too weakly. A star marks what is adsorbed. Each fragment is alone in its cell on a clean face, where a film that grows is crowded and rough. Energies are electronic, with no zero-point energy unless they say so. The slab is Ti24Si48, with its lowest 30 atoms held, in a cell of 1.36 nm² by 22.5 Å, with a dipole correction. Its k-mesh is 2×2 shifted for structures and 3×3 for energies, which are extrapolated from a Gaussian smearing of 0.2 eV. Each energy had a search for lower electronic states. rev-vdW-DF2's also tested for a magnet, and the other methods have spin only where it found one. Free molecules and solids were relaxed in rev-vdW-DF2 too, in cells and meshes of their own, and each method has one cutoff for them and the slab. Atoms count as bonded within 1.22 times the sum of their covalent radii plus 0.1 Å, and hollows of different stacking aren't told apart. Wavenumbers are with the slab held still, so by the reduced mass the stretch of a bond to one of its atoms is too low, by up to about half where that atom is much the lighter.", "search": "The learned potential PET-MAD relaxed 40 starts, which were made by docking it at random sites. It then tried 16 changes to the lowest. Another learned potential relaxed 48 more starts. DFT relaxed 2 of the proposed structures.", "known_errors": ["Against 9 binding energies of H, O and small molecules on Ru, Rh and Ir, derived from measurements, the mean absolute error was 0.33 eV (29% of the mean size) in rev-vdW-DF2, 0.49 (43%) in r²SCAN+rVV10, 0.33 (29%) in optB88-vdW and 0.29 (25%) in RPBE. In rev-vdW-DF2, all of them were too strong. RPBE's error is mostly that of NH₃ and two alkanes, which it binds too weakly or not at all. In rev-vdW-DF2, 7 differences between them of over 0.2 eV (0.61 on average) were 25% off, and 100% had the right sign. So rev-vdW-DF2 missed our pass mark (0.2 eV and 25%, with differences under 50% off and 85% right in sign). Trends between faces are barely tested. No measured case had a halogen, a precursor or a large ligand, or was on Mo or a compound.", "In all 26 whole reactions that were checked against tabulated enthalpies (of metal halides, carbonyls and RuO₄), all four methods put the way from the gaseous precursor to the film too far uphill, by a mean 1.6 to 1.9 eV a molecule (47% to 57% of the mean size). Their spread doesn't show this error, and how it's shared among the steps is unknown.", "A random 75 early fragments were searched again, about three times as hard and from another seed. In rev-vdW-DF2 that found a state over 0.1 eV lower (3% of a mean formation energy) in 6 of them, by at most 0.8 eV. The larger ones among them had had about 50 to 65 starts on PET-MAD, where later ones have 112."], "formation_energy_eV": {"reaction": "Ti(solid) + HF(g) → TiF* + 0.5 H2(g)", "rev-vdW-DF2": -2.38, "r²SCAN+rVV10": -2.52, "optB88-vdW": -2.45, "RPBE": -2.27, "range": "0.25 eV, 10% of their mean size (0.14 eV without RPBE)", "signs": "agree"}, "in_rev-vdW-DF2": {"bonded": "Ti to 4 Si and 2 Ti", "bonds_to_the_slab_Å": {"Ti1–Si(s)": [2.58, 2.61, 2.71, 2.74], "Ti1–Ti(s)": [2.75, 3.4]}, "own_bonds_Å": {"Ti1–F2": 1.79}, "bader_charge_e": 0.77, "bader_charges_e": {"Ti1": 1.41, "F2": -0.64}, "work_function_eV": {"clean": 4.68, "with_it": 5.0}, "d_band_centre_of_the_bonded_atoms_when_clean_eV": 1.08, "largest_move_of_a_slab_atom_Å": 0.2, "wavenumbers_cm-1": "71 87 168 185 201 678", "structure_Å": "Ti1 0.00 0.00 0.78; F2 0.09 -0.01 2.56; Ti(s) -0.12 0.05 -1.97; Ti(s) 2.82 -0.63 -1.01; Si(s) -1.12 -2.13 -0.54; Si(s) 1.63 1.61 -0.48; Si(s) 1.21 -2.31 0.04; Si(s) -1.94 1.55 0.06"}, "run_times": ["a search for a fragment's poses with the learned potential PET-MAD (74 atoms): 186 s on 16 vCPUs (AMD EPYC).", "relaxations with a learned potential, and not DFT (74 atoms): 8 s on one shared H100.", "rev-vdW-DF2 relaxation of a slab, 3 runs (72 to 74 atoms): 25 to 358 s each on 16 vCPUs (AMD EPYC).", "rev-vdW-DF2 single point on a slab, with a search for lower electronic states, 3 runs (72 to 74 atoms): 15 to 222 s each on 16 vCPUs (AMD EPYC).", "r²SCAN+rVV10 single point on a slab, with a search for lower electronic states, 2 runs (72 to 74 atoms): 68 to 131 s each on 16 vCPUs (AMD EPYC).", "optB88-vdW single point on a slab, with a search for lower electronic states, 2 runs (72 to 74 atoms): 23 to 49 s each on 16 vCPUs (AMD EPYC).", "RPBE single point on a slab, with a search for lower electronic states, 2 runs (72 to 74 atoms): 29 to 31 s each on 16 vCPUs (AMD EPYC).", "rev-vdW-DF2 force constants of an adsorbate by finite differences in the DFT code (74 atoms): 169 s on 16 vCPUs (AMD EPYC)."]}